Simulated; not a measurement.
{"property": "adsorption energy", "adsorbate": "WCl6", "adsorbate_name": "tungsten hexachloride", "adsorbate_formula": "Cl6W", "surface": "bare Ir(111)", "series": ["Adsorption of compounds of W on bare Ir(111), changing the ligands", "Adsorption of WCl6 on the close-packed faces of bare metals, changing the metal"], "definition": "The energy of the slab with one adsorbate, less those of the relaxed clean slab and the free adsorbate, so that a negative one means binding. It has no zero-point, thermal or spin–orbit term.", "method": "Plane-wave PAW DFT in our DFT code, with a dipole correction and Gaussian smearing of 0.2 eV, extrapolated to none. r²SCAN+rVV10 relaxed the slabs at a cutoff of 570 eV with a shifted 2×2 mesh, and their energies are single points with a shifted 3×3 mesh. rev-vdW-DF2 and vdW-DF2 each relaxed the lowest structure and its references again, with no search of its own (so a looser form may be lower in it) and with the slab scaled to its own lattice, at 510 eV (570 for vdW-DF2). VASP 6.6.1 repeated the main single points at 600 eV, from two starts of the spins and with a free moment. Its slabs had real-space projectors, and each of their starts began with a rough run in RPBE. The free adsorbate is in a box, at Γ with 0.01 eV of smearing. Our DFT code's cutoffs are the middle of a smooth edge, and its single points have its search for lower electronic states. The slab's runs have no spin, and that with the adsorbate was tested for a magnetic state.", "slab": "The slab was cut from the bulk crystal, with 4 atomic layers. The lowest 2 are held at the bulk's places. Its cell has 64 Ir, and one adsorbate on one side, which is 0.98 per nm².", "search": "The learned potential PET-MAD with D3 and another learned potential proposed poses from 240 starts and 48 further moves. DFT took a few steps in 11 trials, and went on to relax 3. The search was for the whole molecule, and didn't look for its reactions, whose products may lie much lower. Starts were put in contact, so a barrier may lie between the gas and a structure here.", "known_errors": "Against 16 measured energies of NH₃ and small organic molecules on Cu, Ag, Au and Pt, r²SCAN+rVV10 failed our check. It missed them by 0.22 eV on average (31% of their mean), always binding too strongly, and changes between like cases by 0.22 eV (42%). The other methods' errors in the energies were 11% in rev-vdW-DF2, 34% in vdW-DF2 and 55% in RPBE (4 cases). None of those adsorbates had Cl or W. Against the RPA on its own structures, on Cu, Ru, Mo and TiN, r²SCAN+rVV10 bound molecules more strongly by 0.42 eV on average (44%, in 38 cases), and atoms and radicals by 0.45 eV (12%, in 17). rev-vdW-DF2 did so by 21% and 13%. In 70 random cases, two searches that were at least as thorough as this one differed by over 0.05 eV in five (by up to 1.2 eV, or about 50%), and in a sixth only one of them found a minimum with the molecule whole. So a lower structure is missed in a few per cent or more. In 25 cases, 1.3 to 2 times the area moved the energy by 0.02 eV on average (1%), and 0.19 at most. On ten metallic faces two more held layers moved CO's and O's energies by 0.06 eV on average (2%), and by 0.13 at most. ", "adsorption_energy_eV": {"r²SCAN+rVV10": -3.13, "rev-vdW-DF2": -2.59, "vdW-DF2": -1.49, "r²SCAN+rVV10 in VASP": -3.11}, "lower_product_from_another_start": {"about": "So in r²SCAN+rVV10 the whole adsorbate is at best metastable. The barrier to this wasn't calculated and may be high, and other products may lie lower.", "binding": "It is split into Cl5W (bonded to the surface's Ir) and Cl (bonded to the surface's Ir). Within the adsorbate 1 W–Cl bond opened.", "energy_from_the_same_zero_eV": {"r²SCAN+rVV10": -4.22, "rev-vdW-DF2": -3.57}}, "log10_of_the_desorption_rate_per_s": {"about": "Only an estimate, which takes the binding energy for the barrier. Its prefactor of 1e16 per second is assumed, and could be off by two or three powers of ten. Each 0.1 eV of error in the energy is about another, and r²SCAN+rVV10 mostly binds too strongly, so the true rate is probably higher, and may lie outside the range. A reaction may come first.", "150 °C": {"r²SCAN+rVV10": -21, "range_over_the_functionals": [-21, -2]}, "300 °C": {"r²SCAN+rVV10": -12, "range_over_the_functionals": [-12, 3]}}, "in_r²SCAN+rVV10": {"geometry": {"about": "A bond here is a distance within 0.4 Å of the sum of two covalent radii, or 0.3 Å with H.", "binding": "Its W is bonded to 1 Ir of the surface; 4 of its Cl are each bonded to 1 Ir of the surface.", "bonds_to_the_surface": {"adsorbate W (which had bonds to 6 Cl) to surface Ir": {"ang": [2.33], "bond_index_ICOBI": [1.34]}, "adsorbate Cl (which had bonds to 1 W) to surface Ir": {"ang": [2.35, 2.37, 2.42, 2.43], "bond_index_ICOBI": [0.39, 0.38, 0.35, 0.34]}}, "height_of_its_lowest_Cl_over_the_outermost_Ir_ang": 2.38, "its_most_changed_bonds_free_and_adsorbed_ang": {"W–Cl": [[2.291, 2.6], [2.291, 2.581], [2.291, 2.576], [2.291, 2.544]]}, "largest_move_in_the_slab_but_for_H_ang": {"Ir": 0.26}, "shortest_distance_to_its_periodic_images_ang": 5.88}, "parts_of_the_energy_eV": {"straining_the_slab": 0.51, "straining_the_adsorbate": 4.54, "between_its_periodic_images_without_the_slab": -0.01, "joining_the_two_in_those_shapes": -8.17}, "rVV10's_term_within_the_whole_eV": -1.09, "bader_charges_e": {"net_on_the_adsorbate's_atoms": -0.56, "at_its_closest_bonds_before_and_after": {"adsorbate W (which had bonds to 6 Cl)": [2.55, 2.06], "adsorbate Cl (which had bonds to 1 W)": [-0.42, -0.41], "surface Ir": [-0.07, -0.28]}}, "dipole_of_the_free_adsorbate_debye": 0.0, "work_function_clean_and_covered_eV": [5.63, 5.93], "d_band_centre_of_the_clean_site_from_the_fermi_level_eV": {"Ir": -2.32}, "other_relaxed_structures": [{"binding": "3 of its Cl are each bonded to 1 Ir of the surface.", "closest_bonds": ["adsorbate Cl (which had bonds to 1 W) to surface Ir, 2.43 Å", "adsorbate Cl (which had bonds to 1 W) to surface Ir, 2.43 Å"]}], "structure": {"about": "In Å, from the slab's nearest atom, with z along the outward normal.", "cell_ang": [[10.844, 0.0, 0.0], [-5.422, 9.391, 0.0], [0.0, 0.0, 28.0]], "adsorbate": ["W 0.21 0.08 2.31", "Cl -1.70 -1.03 2.96", "Cl 1.32 2.43 2.13", "Cl 0.74 0.48 4.57", "Cl -1.58 1.93 2.18", "Cl 2.78 -0.09 2.15", "Cl 0.93 -2.35 2.19"], "nearest_atoms_of_the_slab": ["Ir 0.00 0.00 0.00", "Ir 1.38 2.39 -0.22", "Ir 2.77 -0.01 -0.21", "Ir -1.39 2.34 -0.20", "Ir 1.34 -2.39 -0.20", "Ir -2.73 -0.03 -0.28", "Ir -1.39 -2.35 -0.28", "Ir -4.09 2.35 -0.28", "Ir -0.01 -4.72 -0.28", "Ir 0.00 4.73 -0.27", "Ir 4.10 -2.37 -0.27", "Ir 5.45 -0.01 -0.28", "Ir 2.73 4.71 -0.28", "Ir 4.10 2.36 -0.28", "Ir 2.72 -4.70 -0.27"]}}, "as_the_other_functionals_relaxed_it": {"rev-vdW-DF2": {"lattice_longer_by_percent": 0.6, "bond_from_its_W_to_Ir_ang": 2.35}, "vdW-DF2": {"lattice_longer_by_percent": 4.0, "bond_from_its_W_to_Ir_ang": 2.39}}, "orbital_levels_from_the_vacuum_eV": {"about": "An empty level within 1.2 eV of the vacuum is left out.", "r²SCAN+rVV10": {"free_adsorbate": {"highest_filled": -8.13, "lowest_empty": -5.73}}}, "runs_below": "They are those on the slab with its adsorbate, and any that ran out of memory. The references' had like inputs, and are left out with their warnings. The first steps were stopped after six on purpose, which our DFT code can call a failure.", "run_times": ["relaxations with a learned potential, and not DFT (71 atoms): 23 s on one shared H100.", "search for poses with the learned potential PET-MAD-S 1.6.0 and D3 (71 atoms): 442 s on 16 vCPUs (Intel Xeon).", "r²SCAN+rVV10 first steps from several poses in our DFT code, 4 runs (71 atoms): 217 to 2,573 s each on 8 vCPUs (AMD EPYC, Intel Xeon).", "r²SCAN+rVV10 relaxation in our DFT code (71 atoms): 520 s on 8 vCPUs (Intel Xeon).", "r²SCAN+rVV10 single point in our DFT code (71 atoms): 1,080 s on 16 vCPUs (AMD EPYC).", "r²SCAN+rVV10 single point in our DFT code, 2 runs (71 atoms): 348 to 587 s each on 8 vCPUs (AMD EPYC, Intel Xeon).", "rev-vdW-DF2 relaxation in our DFT code, 2 runs (71 atoms): 126 to 332 s each on 8 vCPUs (AMD EPYC, Intel Xeon).", "rev-vdW-DF2 single point in our DFT code, 2 runs (71 atoms): 182 to 252 s each on 8 vCPUs (Intel Xeon).", "vdW-DF2 relaxation in our DFT code, 2 runs (71 atoms): 261 to 262 s each on 8 vCPUs (AMD EPYC).", "vdW-DF2 single point in our DFT code, 2 runs (71 atoms): 147 to 150 s each on 8 vCPUs (AMD EPYC)."]}